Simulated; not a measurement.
{"formula": "Nb4Mo2Ge3C3", "space_group": "C2/c", "property": "plasma frequency and Fermi velocity", "method": {"name": "r²SCAN", "program": "The DFT code and BoltzTraP2 26.3.1", "known_error": "In our tests on 28 metals, its plasma frequencies missed the measured ones by 13% in the median and were mostly too high, most of all in the magnets Fe and FeSn, at 1.7 and 2.6 times the measured."}, "notes": ["BoltzTraP2 interpolated the bands from 3655 irreducible k-points. The sums over the Fermi surface are at 300 K, without spin–orbit coupling. The plasma frequency is Drude's, unscreened. All electrons are taken to have one mean free path λ, which isn't calculated. Correlations that make electrons heavier are left out."], "values": {"plasma_frequency_eV": 3.5, "rms_fermi_velocity_1e5_m_per_s": 3.55, "resistivity_times_mean_free_path_1e-16_ohm_m2": 15.3, "lowest_plasma_frequency_eV": 3.36, "highest_plasma_frequency_eV": 3.66, "resistivity_times_mean_free_path_along_best_axis_1e-16_ohm_m2": 14.1, "resistivity_times_mean_free_path_along_worst_axis_1e-16_ohm_m2": 16.4}, "structure": {"cell": {"a": 9.672, "b": 5.585, "c": 12.809, "beta": 104.59}, "sites": [["Nb", "8f", 0.1151, 0.0847, 0.0963], ["Nb", "8f", 0.2186, 0.0831, 0.4036], ["Mo", "8f", 0.0553, 0.4166, 0.9161], ["Ge", "4e", 0, 0.892, 0.25], ["Ge", "8f", 0.1547, 0.4289, 0.251], ["C", "4c", 0.25, 0.25, 0], ["C", "8f", 0.0854, 0.2441, 0.4999]], "relaxed_in": "r²SCAN", "starting_structure": "a calculated one from the Open Quantum Materials Database"}, "ground_state": {"method": "r²SCAN", "program": "dft", "energy_above_hull_meV_per_atom": 45, "magnetic_order": "none"}, "notes_on_the_results": {"notes": ["The plasma frequency is 3.66 eV normal to the bc plane, 3.49 along b and 3.36 along c, with a root mean square of 3.50. On their own k-mesh, these sums have 0.52 states per eV and atom at the Fermi level.", "The resistivity times λ is 14.1 × 10⁻¹⁶ Ω m² normal to the bc plane, 15.5 along b and 16.4 along c, with a harmonic mean of 15.3."]}, "run_times": {"this_property": ["r²SCAN single point with band energies, 13 runs (24 atoms, 144 k-points): from 26 s (bands at 70 k-points) to 1.8 min (bands at 914 k-points) on 16 vCPUs (Intel Xeon), summing to 17 min.", "BoltzTraP2, band interpolation and Boltzmann transport, 4 runs (24 atoms): from 4 s (12 bands, 466 irreducible k-points) to 13 s (12 bands, 1,248 irreducible k-points) on 4 vCPUs (AMD EPYC), summing to 27 s.", "BoltzTraP2, band interpolation and Boltzmann transport (24 atoms, 12 bands, 3,655 irreducible k-points): 37 s on 32 vCPUs (Intel Xeon).", "Together these used 4.8 vCPU-hours."]}}